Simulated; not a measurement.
{"material": "amorphous SiO₂/largely crystalline HfO₂ with an oxide layer of 75% Ti and 25% Bi", "family": "dipole layers between amorphous silica and largely crystalline hafnia", "design": {"dopant": "Ti", "codopant": "Bi", "share": 25}, "added_cations_1e14_per_cm2": {"Bi": 1.81, "Ti": 5.44}, "method": "Learned potentials made this structure. NEP89 quenched the two films, and PET-MAD relaxed them, and then, with every mass set to 25 u, melted the middle of the stack at 5000 K, held it at 3200 K for 4.5 ps, cooled it to 1400 K in 9 ps and then to 100 K, and relaxed it. r²SCAN at 500 eV (PAW, Γ point, dipole correction) then relaxed it for up to 12 steps, towards 0.12 eV/Å. Atoms tagged 0 stayed where the potentials put them, and those tagged 2 moved as one body. The undoped stacks' and crystalline oxides' values were calculated beforehand in the DFT code, with the same PAW files. A threshold shift is the vacuum step of a blank, which is the same stack with a layer of HfO₂, less this stack's.", "check_against_measurements": "This method missed its check: for six elements, differences between mean shifts were 0.32 V off, where 0.25 was allowed and predicting no change gives 0.44. That supports a large change's direction, and not its size. The other quantities are unchecked. No measured shift was compared for Bi. Measured with Ti alone, in other stacks: about +0.25 V for 1 nm of its oxide (Maeng et al., Applied Physics Letters 96, 082905, 2010).", "limits": "There is no silicon channel, gate metal or fixed charge, and the layer was put at the interface by hand. The potentials have no explicit long-range electrostatics. PET-MAD's energies favour large dipoles more than r²SCAN's do, so it probably exaggerates differences between layers. The slab's free faces can set its gap. The melt's height is fixed by an assumed volume for each oxide, which the added thickness mostly repeats.", "note": "This is one small glass. Its step scatters from glass to glass by 0.6 to 1.2 V, depending on the layer, so only the mean of many is a prediction. A state's shares are as the DFT code divides it among the atoms, and another division would give other shares.", "zero_of_the_shifts": "The blank only adds HfO₂ to HfO₂, which should shift nothing, yet its vacuum step lies 0.26 ± 0.05 V from that of the stack with no layer, for an unknown cause. So the zero of these shifts is unsure by about that much, and those from the blank were mostly more negative than the measured ones.", "threshold_shift_of_all_cells_V": {"mean": -0.28, "standard_error": 0.057, "cells": 126, "mean_from_the_stack_with_no_layer": -0.018}, "r2SCAN": {"vacuum_step_hafnia_less_silica_eV": 0.097, "slab_gap_eV": 2.86, "highest_filled_state_shares": {"Si": 0.0, "O": 0.96, "Hf": 0.04, "Ti": 0.0, "Bi": 0.0}, "lowest_empty_state_shares": {"Si": 0.01, "O": 0.19, "Hf": 0.01, "Ti": 0.78, "Bi": 0.01}, "threshold_shift_V": -0.493, "largest_force_left_eV_per_angstrom": 0.103, "dopants": {"Bi": {"effective_coordination_number": 3.64, "oxygen_bond_angstrom": 2.179, "share_of_its_oxygens_on_Si": 0.62, "share_of_its_oxygens_on_Hf": 0.25}, "Ti": {"effective_coordination_number": 4.34, "oxygen_bond_angstrom": 1.89, "share_of_its_oxygens_on_Si": 0.42, "share_of_its_oxygens_on_Hf": 0.58}}, "Si_O_Si_bridges": 41, "oxygens_on_one_Si": 15, "O_O_bonds": 0}, "structure_from_the_learned_potentials": {"cell_angstrom": [10.5, 10.5, 30.0], "elements": "Si O O Si Si Si Si O O Si Si O Si O O O O O O Si O O Si O O O O Si O Si O Si O O O O O O Si O O O Si O Si O Si Si O Si O Si Si O O Si O O O O O O O Si O Si O O O O O O O O O O Hf O O O O O O Hf Hf O Hf Hf Hf Hf O Hf O O Hf Hf Hf O O O O O O Hf Hf O O O O O O O Hf O O Hf O O O O O Hf O Hf O O O O O O O Hf O Hf O Hf Hf O O O Hf O Hf Hf O O Ti O O O Ti O O O Bi O O Ti O Ti O Ti O Bi O Ti O", "tags": "11100111110010101000110110011010100010101011100001110010100110110111010111121121121111111211121121112122112111212211122121112212122112112111221111111111111111111111111", "positions_angstrom": [[9.425, 1.558, 13.226], [3.174, 5.657, 9.859], [2.585, 0.0, 11.787], [3.596, 3.694, 6.61], [5.059, 10.08, 8.43], [6.589, 3.168, 12.469], [0.85, 3.662, 12.682], [8.924, 0.423, 12.121], [2.842, 2.945, 17.869], [1.4, 10.081, 12.848], [6.963, 6.134, 8.198], [6.933, 4.547, 8.488], [9.598, 9.827, 11.096], [4.485, 0.013, 5.22], [3.764, 4.834, 12.896], [4.47, 0.942, 7.734], [0.52, 0.744, 13.577], [0.477, 1.61, 7.877], [4.698, 9.013, 7.282], [1.615, 8.083, 7.069], [5.065, 2.583, 12.663], [10.409, 6.06, 9.294], [4.222, 6.594, 6.563], [9.136, 3.897, 9.908], [6.878, 3.139, 10.854], [10.227, 4.294, 7.219], [6.672, 10.283, 8.597], [3.346, 9.33, 10.921], [0.583, 9.788, 16.1], [5.058, 1.201, 6.217], [7.598, 2.168, 13.337], [3.952, 9.093, 5.819], [10.032, 0.021, 9.724], [4.401, 7.62, 5.282], [2.312, 8.982, 5.86], [0.42, 6.954, 6.997], [2.211, 2.799, 12.618], [8.428, 6.353, 7.495], [3.04, 4.118, 9.415], [5.656, 6.439, 7.306], [0.318, 9.202, 11.965], [4.059, 3.789, 8.158], [4.61, 7.923, 17.058], [3.652, 3.236, 10.613], [7.653, 3.428, 9.45], [4.502, 2.638, 5.766], [7.608, 0.792, 7.698], [0.862, 3.185, 7.694], [8.03, 2.126, 8.569], [7.794, 7.21, 11.02], [9.189, 0.397, 17.234], [9.91, 5.143, 10.522], [9.959, 5.845, 7.736], [2.048, 3.235, 6.594], [8.504, 8.672, 10.83], [10.395, 0.1, 8.131], [6.978, 6.916, 9.64], [1.39, 3.783, 9.121], [3.802, 5.15, 5.962], [4.479, 9.894, 9.922], [3.963, 8.252, 12.048], [8.996, 0.065, 7.269], [10.017, 2.814, 12.406], [3.702, 3.341, 12.223], [0.916, 9.347, 7.87], [10.405, 4.93, 15.292], [6.708, 4.642, 13.125], [2.321, 8.373, 10.138], [6.688, 1.162, 6.382], [0.684, 4.78, 11.477], [2.917, 7.122, 7.478], [6.96, 7.265, 12.394], [3.933, 0.162, 20.718], [9.429, 10.447, 19.88], [0.204, 3.751, 16.433], [6.695, 0.337, 24.78], [8.297, 1.363, 18.814], [4.241, 6.358, 16.848], [8.625, 6.113, 23.14], [6.992, 10.2, 18.34], [6.108, 8.286, 16.753], [9.889, 4.073, 22.399], [5.58, 4.006, 18.156], [0.253, 9.77, 18.327], [8.778, 6.763, 19.034], [8.916, 5.099, 17.871], [2.35, 7.876, 19.357], [5.325, 6.842, 20.187], [0.136, 2.416, 21.337], [5.223, 5.913, 23.65], [8.925, 7.548, 20.946], [5.514, 2.344, 21.798], [1.841, 5.542, 18.315], [3.536, 9.504, 23.608], [5.756, 10.306, 19.932], [10.296, 6.0, 21.888], [7.562, 7.691, 22.434], [3.962, 2.666, 20.518], [5.11, 9.681, 14.02], [3.92, 5.42, 19.932], [6.608, 4.914, 24.624], [5.229, 6.901, 14.304], [0.328, 7.614, 22.904], [5.455, 9.956, 23.59], [7.804, 9.249, 16.697], [6.344, 8.55, 20.795], [7.369, 2.78, 22.69], [6.173, 6.161, 21.864], [6.604, 1.685, 19.979], [3.453, 7.734, 21.174], [1.947, 2.576, 22.525], [10.226, 5.634, 19.9], [2.7, 0.648, 22.352], [6.021, 7.984, 23.76], [7.741, 2.702, 17.115], [0.574, 1.301, 15.974], [0.931, 1.28, 17.98], [6.341, 0.369, 21.973], [4.581, 4.2, 22.627], [5.61, 2.13, 15.491], [3.469, 6.645, 24.152], [2.879, 4.138, 21.496], [9.382, 1.858, 14.854], [1.503, 7.992, 15.749], [8.504, 9.37, 23.051], [9.848, 0.905, 22.495], [2.302, 9.815, 18.803], [8.86, 2.5, 24.729], [9.528, 2.794, 19.608], [1.796, 5.739, 22.117], [4.416, 1.391, 23.176], [0.337, 4.226, 18.491], [4.414, 8.159, 18.7], [8.137, 1.029, 23.61], [0.664, 8.444, 20.189], [10.164, 9.464, 21.721], [8.262, 4.156, 23.825], [9.164, 8.283, 17.852], [1.382, 0.888, 20.72], [6.839, 6.255, 18.962], [2.419, 7.772, 22.908], [1.414, 9.703, 22.656], [2.762, 1.32, 19.177], [3.668, 4.745, 17.947], [7.885, 7.918, 14.84], [8.906, 5.106, 14.638], [3.952, 2.09, 16.455], [0.3, 6.427, 15.699], [6.63, 5.252, 15.846], [2.066, 9.06, 13.913], [4.026, 8.334, 14.035], [1.447, 3.505, 20.105], [7.406, 0.106, 15.259], [0.867, 4.432, 14.073], [7.084, 9.285, 13.366], [2.523, 1.478, 15.569], [3.537, 8.655, 16.067], [7.093, 4.515, 17.433], [1.248, 7.922, 17.694], [7.344, 1.905, 15.39], [8.913, 6.08, 11.366], [7.34, 5.99, 14.294], [2.718, 6.68, 14.55], [2.356, 6.693, 11.434], [3.787, 4.069, 15.852], [4.037, 5.485, 14.697], [4.341, 0.94, 17.897]]}, "structure_after_r2SCAN": {"cell_angstrom": [10.5, 10.5, 30.0], "elements": "Si O O Si Si Si Si O O Si Si O Si O O O O O O Si O O Si O O O O Si O Si O Si O O O O O O Si O O O Si O Si O Si Si O Si O Si Si O O Si O O O O O O O Si O Si O O O O O O O O O O Hf O O O O O O Hf Hf O Hf Hf Hf Hf O Hf O O Hf Hf Hf O O O O O O Hf Hf O O O O O O O Hf O O Hf O O O O O Hf O Hf O O O O O O O Hf O Hf O Hf Hf O O O Hf O Hf Hf O O Ti O O O Ti O O O Bi O O Ti O Ti O Ti O Bi O Ti O", "tags": "11100111110010101000110110011010100010101011100001110010100110110111010111121121121111111211121121112122112111212211122121112212122112112111221111111111111111111111111", "positions_angstrom": [[9.241, 1.53, 13.155], [3.198, 5.645, 9.84], [2.444, -0.023, 11.711], [3.596, 3.694, 6.61], [5.059, 10.08, 8.43], [6.413, 3.146, 12.376], [0.686, 3.602, 12.659], [8.739, 0.398, 12.056], [2.516, 2.853, 17.773], [1.242, 10.073, 12.765], [6.963, 6.134, 8.198], [6.933, 4.547, 8.488], [9.453, 9.816, 11.048], [4.485, 0.013, 5.22], [3.564, 4.804, 12.856], [4.47, 0.942, 7.734], [0.347, 0.732, 13.477], [0.477, 1.61, 7.877], [4.698, 9.013, 7.282], [1.615, 8.083, 7.069], [4.906, 2.55, 12.632], [10.383, 6.046, 9.302], [4.222, 6.594, 6.563], [9.059, 3.91, 9.939], [6.744, 3.066, 10.775], [10.227, 4.294, 7.219], [6.672, 10.283, 8.597], [3.239, 9.317, 10.855], [0.221, 9.747, 15.991], [5.058, 1.201, 6.217], [7.405, 2.16, 13.258], [3.952, 9.093, 5.819], [9.962, 0.017, 9.703], [4.401, 7.62, 5.282], [2.312, 8.982, 5.86], [0.42, 6.954, 6.997], [2.054, 2.747, 12.606], [8.428, 6.353, 7.495], [3.028, 4.11, 9.406], [5.656, 6.439, 7.306], [0.172, 9.175, 11.895], [4.059, 3.789, 8.158], [4.259, 7.837, 16.983], [3.543, 3.186, 10.606], [7.603, 3.413, 9.443], [4.502, 2.638, 5.766], [7.608, 0.792, 7.698], [0.862, 3.185, 7.694], [8.03, 2.126, 8.569], [7.7, 7.199, 11.01], [8.805, 0.35, 17.171], [9.837, 5.154, 10.533], [9.959, 5.845, 7.736], [2.048, 3.235, 6.594], [8.358, 8.672, 10.782], [10.395, 0.1, 8.131], [6.914, 6.902, 9.626], [1.39, 3.783, 9.121], [3.802, 5.15, 5.962], [4.426, 9.883, 9.905], [3.822, 8.239, 11.996], [8.996, 0.065, 7.269], [9.842, 2.783, 12.336], [3.537, 3.306, 12.213], [0.916, 9.347, 7.87], [10.088, 4.897, 15.209], [6.51, 4.646, 12.948], [2.248, 8.356, 10.039], [6.688, 1.162, 6.382], [0.596, 4.749, 11.477], [2.917, 7.122, 7.478], [6.804, 7.222, 12.339], [3.49, 0.136, 20.636], [9.014, 10.436, 19.793], [-0.175, 3.751, 16.382], [6.236, 0.346, 24.675], [7.885, 1.344, 18.722], [3.904, 6.271, 16.73], [8.166, 6.122, 23.034], [6.59, 10.182, 18.244], [5.764, 8.198, 16.705], [9.43, 4.082, 22.293], [5.184, 3.942, 18.029], [-0.159, 9.724, 18.253], [8.298, 6.746, 18.941], [8.481, 5.121, 17.738], [1.902, 7.792, 19.27], [4.875, 6.825, 20.109], [-0.313, 2.428, 21.257], [4.764, 5.922, 23.544], [8.461, 7.556, 20.833], [5.061, 2.349, 21.7], [1.436, 5.495, 18.194], [3.076, 9.514, 23.502], [5.306, 10.326, 19.81], [9.835, 6.011, 21.794], [7.102, 7.7, 22.328], [3.49, 2.632, 20.436], [4.876, 9.636, 14.021], [3.492, 5.371, 19.825], [6.148, 4.924, 24.518], [4.965, 6.859, 14.216], [-0.132, 7.623, 22.798], [4.996, 9.965, 23.484], [7.422, 9.243, 16.629], [5.869, 8.552, 20.687], [6.91, 2.789, 22.585], [5.723, 6.156, 21.766], [6.189, 1.686, 19.878], [3.02, 7.696, 21.079], [1.488, 2.585, 22.419], [9.765, 5.644, 19.795], [2.24, 0.657, 22.247], [5.562, 7.993, 23.654], [7.409, 2.682, 17.009], [0.304, 1.235, 15.908], [0.545, 1.237, 17.898], [5.881, 0.378, 21.867], [4.122, 4.209, 22.521], [5.326, 2.039, 15.447], [3.009, 6.654, 24.046], [2.426, 4.145, 21.396], [9.145, 1.777, 14.778], [1.18, 7.974, 15.65], [8.044, 9.38, 22.946], [9.388, 0.914, 22.39], [1.881, 9.76, 18.736], [8.401, 2.509, 24.624], [9.084, 2.791, 19.508], [1.337, 5.748, 22.012], [3.956, 1.4, 23.071], [-0.128, 4.23, 18.42], [3.959, 8.071, 18.591], [7.678, 1.038, 23.505], [0.225, 8.407, 20.091], [9.711, 9.465, 21.63], [7.802, 4.165, 23.719], [8.761, 8.247, 17.767], [0.94, 0.903, 20.616], [6.377, 6.214, 18.876], [1.959, 7.781, 22.802], [0.955, 9.712, 22.55], [2.336, 1.258, 19.102], [3.258, 4.681, 17.854], [7.552, 7.893, 14.77], [8.598, 5.09, 14.554], [3.669, 1.986, 16.432], [0.004, 6.401, 15.562], [6.244, 5.136, 15.673], [1.868, 9.048, 13.842], [3.776, 8.298, 13.999], [0.999, 3.515, 20.0], [7.141, 0.079, 15.139], [0.607, 4.338, 14.062], [6.824, 9.274, 13.297], [2.269, 1.344, 15.533], [3.216, 8.594, 15.991], [6.692, 4.478, 17.306], [0.864, 7.887, 17.575], [7.063, 1.884, 15.291], [8.862, 6.12, 11.365], [7.031, 5.981, 14.183], [2.447, 6.643, 14.453], [2.277, 6.672, 11.356], [3.448, 3.982, 15.76], [3.757, 5.442, 14.683], [4.016, 0.85, 17.901]]}, "run_times": ["melt and quench of 2 cells with the learned potential PET-MAD, 64 runs (167 atoms): 2,158 to 6,281 s each on 4 vCPUs (AMD EPYC, Intel Xeon).", "r²SCAN relaxation, 128 runs (167 atoms): 103 to 1,185 s each on 16 vCPUs (AMD EPYC, Intel Xeon).", "HSE06 single point, 4 runs (167 atoms): 488 to 725 s each on 16 vCPUs (AMD EPYC, Intel Xeon)."]}